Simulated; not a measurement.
{"formula": "Y2NbPt9", "space_group": "P4/mmm", "property": "Bader charges", "method": {"name": "r²SCAN, with Bader's analysis of the density", "program": "our DFT code", "known_error": "In our tests on over 100 crystals, our DFT code's and VASP's mean charges of an element differed by 0.01 e in the median, and by about 0.3 e at most, in perchlorates, where our DFT code's match a calculation with all the electrons."}, "notes": ["Sites are numbered by element in the order of the structure's list, and are given only where an element's atoms differ by 0.05 e or more.", "A Bader charge is not an oxidation state: in a salt it's usually smaller, and in an alloy it also counts how the atoms share the space.", "Our own script averages the atoms' charges, and gives any maximum of the density on a bond between two like atoms of a non-metal or metalloid to those atoms.", "Electrons between the atoms, as in an electride, count as an atom's unless the density has a maximum there.", "The values leave out spin–orbit coupling."], "values": {"mean_charges_e": {"Y": 1.8, "Nb": 1.75, "Pt": -0.6}, "charges_of_unlike_sites_e": {"Pt1": -0.48, "Pt2": -0.62, "Pt3": -0.65, "Pt4": -0.58}, "mean_basin_volumes_Å3": {"Y": 12.2, "Nb": 11.6, "Pt": 18.2}}, "structure": {"cell": {"a": 4.054, "c": 12.176}, "sites": [["Y", "2g", 0, 0, 0.3329], ["Nb", "1a", 0, 0, 0], ["Pt", "1c", 0.5, 0.5, 0], ["Pt", "2e", 0, 0.5, 0.5], ["Pt", "2h", 0.5, 0.5, 0.3274], ["Pt", "4i", 0, 0.5, 0.1543]], "relaxed_in": "r²SCAN", "starting_structure": "a calculated one from the Alexandria database"}, "ground_state": {"method": "r²SCAN", "program": "our DFT code", "energy_above_hull_meV_per_atom": 0, "magnetic_order": "none"}, "run_times": {"this_property": ["Our DFT code, r²SCAN single point with Bader charges (12 atoms, 432 k-points): 36 s on 4 vCPUs (AMD EPYC)."]}}